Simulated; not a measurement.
{"formula": "K2Ac2US6", "space_group": "C2/m", "property": "orbital make-up of the electronic states", "method": {"name": "r²SCAN+rVV10, with Löwdin's projections of the states", "program": "our DFT code", "known_error": "In our tests on 61 crystals, our DFT code and VASP agreed within 0.05 eV on a centre and 1 point on a share nine times in ten, but another choice of orbitals often changes a share by 10 to 60% of itself, and typically moves a centre by 0.1 eV, or by 0.3 for an early metal's d and 0.7 for a metal's p."}, "notes": ["Our DFT code projects the states on free atoms' orbitals, made orthogonal by Löwdin's method, and our own script averages over energy, so counts and shares are approximate.", "A shell's centre is the mean energy of the middle 80% of its filled states, over all its element's atoms, and its marks are the means around their 10% and 90% points. Its count includes its share of the bonds, so a formally empty shell has one too.", "Energies are from the valence-band top, and states are counted down to −12 eV, or −17 for K 3p, Ac 6d, U 6d and S 3p. A shell may have gaps between its marks, so its centre is a mean and needn't be a level. Weight in a distant band can pull a mark far out, and the centre too.", "In reality the 5f states of U are much changed by spin–orbit coupling and by correlation, which are left out, so their figures are only a rough guide.", "The shares of the highest filled and the lowest empty state are means over any states that are degenerate with them. Those within 0.3 eV can differ, since a flatter band nearby can outweigh that state.", "The rest of the states lies in shells that aren't named, such as most elements' outer s, or in no orbital, as between the atoms. Most metals' empty p shells aren't projected on, so their neighbours' counts and shares take in part of that weight.", "The d shells of Ac and U are wide enough to take in part of the neighbours' states, so their weight in the filled states can be too high.", "The f shell of Ac is empty in the free atom, so its count is mixed in from other states, and its weight in the filled states depends much on the projection.", "The remaining notes are on the crystal's structure and ground state.", "A partly filled 5f shell has several states in r²SCAN, and a calculation can end in one that is up to 0.1 eV per atom above the lowest, with another gap and another ranking of the magnetic orders.", "The ground state's moments on uranium are the spins alone, without the orbital moments that spin–orbit coupling brings. The real moments on uranium, and their order, may be quite different, or they may vanish.", "r²SCAN puts the filled 5f levels of uranium too high and the empty ones too low, so the real gap may be much wider than r²SCAN's.", "r²SCAN+rVV10 can choose the wrong magnetic order, or give one to a crystal that really has none."], "caution": "The crystal's structure or ground state is in some doubt; see the notes after the results.", "structure": {"cell": {"a": 7.508, "b": 12.771, "c": 7.707, "beta": 108.58}, "sites": [["K", "4g", 0, 0.1699, 0], ["Ac", "4h", 0, 0.3347, 0.5], ["U", "2c", 0, 0, 0.5], ["S", "4i", 0.2319, 0, 0.2945], ["S", "8j", 0.2225, 0.1573, 0.7063]], "relaxed_in": "r²SCAN+rVV10", "starting_structure": "a calculated one from the Alexandria database"}, "values": {"filled_shells": {"K 3p": {"electrons_per_atom": 6.0, "centre_eV": -13.94, "lower_mark_eV": -14.0, "upper_mark_eV": -13.9}, "Ac 6d": {"electrons_per_atom": 1.7, "centre_eV": null, "lower_mark_eV": null, "upper_mark_eV": -2.1}, "Ac 5f": {"electrons_per_atom": 0.4, "centre_eV": -2.96, "lower_mark_eV": -10.1, "upper_mark_eV": -1.7}, "U 6d": {"electrons_per_atom": 2.3, "centre_eV": null, "lower_mark_eV": null, "upper_mark_eV": -2.4}, "U 5f": {"electrons_per_atom": 2.9, "centre_eV": -0.8, "lower_mark_eV": -2.4, "upper_mark_eV": 0.0}, "S 3p": {"electrons_per_atom": 4.7, "centre_eV": -2.51, "lower_mark_eV": -3.5, "upper_mark_eV": -1.7}}, "shares_within_0.3_eV_of_the_valence_band_top_percent": {"U 5f": 87, "S 3p": 10, "Ac 6d": 1, "Ac 5f": 1, "the rest": 1}, "shares_within_0.3_eV_of_the_conduction_band_bottom_percent": {"U 5f": 79, "S 3p": 9, "Ac 6d": 7, "Ac 5f": 2, "the rest": 3}, "shares_of_the_highest_filled_state_percent": {"U 5f": 84, "S 3p": 13, "Ac 5f": 1, "Ac 6d": 1, "the rest": 1}, "shares_of_the_lowest_empty_state_percent": {"U 5f": 75, "Ac 6d": 13, "S 3p": 8, "Ac 5f": 1, "the rest": 3}, "other_spins_edge_below_the_valence_band_top_eV": 1.48, "other_spins_edge_above_the_conduction_band_bottom_eV": 0.71, "top_and_bottom_have_opposite_spins": false}, "ground_state": {"method": "r²SCAN+rVV10", "program": "our DFT code", "energy_above_hull_meV_per_atom": 92, "magnetic_order": "ferromagnetic", "kind_of_order_is_decided_in_this_method": false}, "notes_on_the_results": {"notes": ["Part of Ac 6d lies far down, among the s bands, which pull its lower mark down to −12.3 eV, and can pull its centre too, which comes out at −4.32 eV, so neither is given as a value.", "Part of U 6d lies far down, among the s bands, which pull its lower mark down to −12.5 eV, and can pull its centre too, which comes out at −4.55 eV, so neither is given as a value.", "The highest energy at which K 3p holds most of the states is −13.86 eV, and the next band begins 1.05 eV above that.", "The remaining notes are on the crystal's structure and ground state.", "The magnetic order is undecided, since the lowest states are too close to rank with confidence. The spins lie 7.4 Å or more apart and hardly couple, so they would be paramagnetic at all but the lowest temperatures."]}, "run_times": {"this_property": ["Our DFT code, r²SCAN+rVV10 single point with density of states (11 atoms, 100 k-points, 648-point k-mesh for the density of states, spin-polarised): 3.5 min on 16 vCPUs (Intel Xeon)."]}}